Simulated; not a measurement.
{"formula": "Li4GeS4", "space_group": "Pnma", "property": "a U for most anions' p and metals' d shells, and the gap", "method": {"name": "ACBN0, starting from the crystal as relaxed in r²SCAN", "program": "Octopus 16.4; Quantum ESPRESSO 7.5", "run_in": "PBEsol+U by ACBN0", "as_run": ["Octopus calculated a U, less its J, for each shell below, from its own orbitals and occupations by ACBN0, self-consistently in PBEsol, without spin or spin–orbit coupling and with no atom moved."], "by_quantity": ["band gap: PBEsol with ACBN0's U's"], "in_general": "ACBN0 gives most anions' p shells and most metals' filled or filling d shells a U, from their Hartree–Fock energy, self-consistently in PBEsol without spin–orbit coupling. Its orbitals aren't orthogonalised, which can change gaps by 1 eV. A magnet starts from its ground state's order, and its orbitals' states aren't searched. On 67 crystals, four magnetic, our tests missed measured gaps by 0.5 eV on average, and by up to 2.4. Octopus calculates the U's and the bands, and Quantum ESPRESSO checks the gap with the same U's. Our own scripts read the gaps from them."}, "notes": ["Octopus calculated a U, less its J, for each shell below, from its own orbitals and occupations by ACBN0, self-consistently in PBEsol, without spin or spin–orbit coupling and with no atom moved.", "The band edges were sought on the k-mesh, and at the ground state's own edges and nearest valleys."], "values": {"band_gap_by_ACBN0_in_eV": 3.51, "mean_U_of_the_most_electronegative_anion's_p_shell_by_ACBN0_in_eV": 5.3}, "structure": {"cell": {"a": 14.056, "b": 7.744, "c": 6.172}, "sites": [["Li", "4a", 0, 0, 0], ["Li", "4c", 0.0874, 0.25, 0.3724], ["Li", "8d", 0.1778, 0.5012, 0.8135], ["Ge", "4c", 0.4112, 0.25, 0.851], ["S", "4c", 0.0621, 0.25, 0.7684], ["S", "4c", 0.414, 0.25, 0.2091], ["S", "8d", 0.1563, 0.5141, 0.2186]], "relaxed_in": "r²SCAN", "starting_structure": "a measured one from the Crystallography Open Database"}, "notes_on_the_results": {"notes": ["Hubbard U: Ge 3d 20.74, S1 3p 5.40, S2 3p 5.32 and S3 3p 5.33 eV. No other shell gets one. A state counts towards a U by its share on that shell, so the U is smaller, often by half, where the shell's band mixes with another.", "Band gap: those U's give 3.51 eV (Quantum ESPRESSO, which checks it, gives 3.55 eV). It is indirect, and the least direct one is 3.65 eV. In plain PBEsol, on the same structure, the gap is 2.49 eV."]}, "run_times": {"this_calculation": ["Octopus, PBEsol ACBN0 self-consistent DFT+U ground state with a second run without U (36 atoms, 16 k-points, 36×46×84 real-space grid): 2.8 h on 32 vCPUs (Intel Xeon)."]}}